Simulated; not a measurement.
{"formula": "LiSi2BO6", "space_group": "Ibam", "property": "refractive index and optical absorption", "method": {"name": "r²SCAN by independent particles, moved to HSE06's gap, without excitons, local fields, phonons or spin–orbit coupling", "program": "dft", "known_error": "In our tests on 54 crystals with direct gaps over 1.2 eV, it missed the refractive index measured below the gap by 3% on average, while Abbe numbers were about a quarter too high, and absorption near the edge was often only half the measured."}, "notes": ["The onsets share the error of HSE06's gap. In our tests on 19 crystals other than halides to which it gave over 6 eV, HSE06 missed the measured gap, mostly an edge of absorption, by 0.65 eV on average, and was usually too narrow.", "The remaining notes are on the crystal's structure and ground state.", "The gap in r²SCAN is typically 20 to 30% too narrow, by our tests."], "caution": "The crystal's structure or ground state is in some doubt; see the notes after the results.", "values": {"refractive_index_at_long_wavelengths": 1.52, "electronic_permittivity": 2.32, "refractive_index_at_589_nm": 1.53, "birefringence_at_long_wavelengths": 0.003, "birefringence_at_589_nm": 0.003, "abbe_number": 91, "onset_of_direct_absorption_at_1_per_μm_eV": 8.82, "onset_above_band_gap_eV": 1.6, "onset_of_direct_absorption_at_10_per_μm_eV": 9.39, "direct_absorption_at_589_nm_per_μm": 0, "efficiency_of_an_ideal_solar_cell_0.5_μm_thick_by_direct_absorption_percent": 0.0}, "structure": {"cell": {"a": 5.05, "b": 10.49, "c": 8.563}, "sites": [["Li", "4a", 0, 0, 0.25], ["Si", "8j", 0.2025, 0.3372, 0], ["B", "4b", 0.5, 0, 0.25], ["O", "8j", -0.0018, 0.7821, 0], ["O", "16k", 0.1815, 0.4226, 0.1559]], "relaxed_in": "r²SCAN", "starting_structure": "a calculated one from the Alexandria database"}, "ground_state": {"method": "r²SCAN", "program": "dft", "energy_above_hull_meV_per_atom": 13, "magnetic_order": "none"}, "notes_on_the_results": {"notes": ["Every transition is moved up by 1.23 eV, which makes the least direct gap 7.53 eV, as in HSE06. The band gap in HSE06 is 7.23 eV, and without phonons nothing is absorbed between the two.", "The transition across r²SCAN's least direct gap, at Γ, is forbidden or nearly so: its Kane energy 2|p|²/m is under 0.01 eV. The first transition at that point whose mean Kane energy is 1 eV or more lies 1.29 eV higher.", "Direct absorption that is under 1 per μm, but can still matter in a thick piece, begins at the least direct gap of 7.53 eV.", "Some polarisation reaches 1 per μm at 8.68 eV, and at 8.98 eV all of them do, a spread of 0.30 eV. By axis, it is first reached at 8.98 eV along a, 8.82 eV along b and 8.68 eV along c.", "Up to 15 eV, the mean ε₂, smoothed by 0.1 eV, has peaks of 3.0 at 12.3 eV and 2.5 at 14.3 eV.", "The remaining notes are on the crystal's structure and ground state.", "Another structure of this formula, a measured one (COD 1511474) in space group P2_1, lies 12 meV per atom below the crystal."]}, "run_times": {"this_property": ["HSE06 single point (20 atoms, 32 k-points): 9 s on 16 vCPUs (Intel Xeon).", "r²SCAN single point with independent-particle optics (20 atoms, 80 k-points, 20-point k-mesh for the optics, 106 bands, k·p interpolation between the k-points): 70 s on 4 vCPUs (Intel Xeon).", "r²SCAN single point with independent-particle optics (20 atoms, 80 k-points, 1 k-point for the optics, 38 empty bands): 20 s on 4 vCPUs (Intel Xeon).", "Together these used 8.4 vCPU-minutes."]}}